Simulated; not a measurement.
{"formula": "ZnFe2O4", "space_group": "Fd-3m", "property": "the elastic constants, and the bulk, shear and Young's moduli, in HSE06", "method": {"name": "small strains in HSE06, starting from the crystal as relaxed in HSE06", "program": "dft", "run_in": "HSE06", "as_run": ["The DFT code strained the relaxed crystal in HSE06. Its stresses aren't corrected for its coarse k-mesh, since we make no such correction for a magnetic insulator."], "in_general": "The crystal is relaxed in HSE06, with D3 dispersion if its ground state is in HSE06+D3 or has layers, chains or molecules, and strained slightly along each independent direction, in its magnetic order. Each cell's atoms are relaxed on a coarse k-mesh, and r²SCAN's change of stress on a fine one corrects for that, except in magnetic, correlated or nearly gapless insulators. The moduli are Hill's means at 0 K. The DFT code relaxes the crystal and each strained cell's atoms, and gives the stresses. Our own scripts combine them and fit the constants."}, "notes": ["The DFT code strained the relaxed crystal in HSE06. Its stresses aren't corrected for its coarse k-mesh, since we make no such correction for a magnetic insulator."], "values": {"bulk_modulus_in_HSE06_in_GPa": 186, "shear_modulus_in_HSE06_in_GPa": 79, "Young's_modulus_in_HSE06_in_GPa": 208}, "structure": {"origin_choice": 2, "cell": {"a": 8.445}, "sites": [["Zn", "8a", 0.125, 0.125, 0.125], ["Fe", "16d", 0.5, 0.5, 0.5], ["O", "32e", 0.2604, 0.2604, 0.2604]], "relaxed_in": "HSE06", "starting_structure": "a measured one from the Crystallography Open Database"}, "notes_on_the_results": {"notes": ["Elastic constants in GPa (atoms relaxed under strains of about 1%): C₁₁ = 259, C₁₂ = 150, C₄₄ = 101.", "A polycrystal, by Hill's mean: bulk modulus 186 GPa, shear modulus 79.1 GPa, Young's modulus 208 GPa, Poisson's ratio 0.31."]}, "run_times": {"this_calculation": ["HSE06 relaxation in a fixed cell for the elastic constants, 3 runs (14 atoms, 4×4×4 k-mesh, spin-polarised): from 44 s (1 step) to 8.1 min (5 steps) on 16 vCPUs (Intel Xeon), summing to 14 min."]}}